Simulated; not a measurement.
{"film": "amorphous In–Zn oxide (In:Zn = 1:1)", "defect": "one added H", "method": "Plane-wave PAW DFT in VASP 6.6.1, with the potentials In_d, Ga_d_GW, Zn, O and H, at 450 eV, in a periodic amorphous cell of about 72 metal atoms, made self-consistent at the one k-point (¼, ¼, ¼). Each run begins with a rough one in PBEsol, which in a charged cell gives a BRMIX warning, as it starts from neutral atoms. Every run is a single point at a structure that r²SCAN relaxed in our DFT code, in a cell that a learned potential had quenched. A defect's structure is a minimum from a search about one site. It needn't be the lowest there, nor its charge the stable one. The cell has one defect for about 100 O, and a uniform background cancels any charge. Its O are matched to the perfect film's by the least movement, which also names any vacant site, and a distance from the defect is from the nearest of that site and its H. r²SCAN and LAK are meta-GGAs, and HSE06 is a screened hybrid. A quadrupole coupling, as NMR sees it, is C_Q = eQV_zz/h, where V_zz is the largest principal value in size of the electric field gradient at the nucleus, with the atoms at rest and no spin. η is that tensor's asymmetry, from 0 to 1, and near 1 the sign of C_Q means little. Q is 2.85783 for ²H, −25.58 for ¹⁷O, 772 for ¹¹⁵In, 107 for ⁷¹Ga and 122 for ⁶⁷Zn, in mb (Pyykkö, Mol. Phys. 116, 1328, 2018), the last good to 8%. The cores are frozen, so their polarisation is left out. The atoms described are any H, any hydroxyl's O, the nearest metal to any H on metal and, where electrons are trapped, the nearby metal or pair of metals whose spheres gain most s electrons in r²SCAN. Beside an H, those must also match the metals that hold the electrons in our DFT code. If that leaves no O or no metal, the most changed one is added, which is that within 4 Å whose 1s level the defect moves most, up or down. In, Ga and Zn count as bonded to O within 2.65, 2.35 and 2.5 Å, and to H within 2.45, 2.2 and 2.25, and H to O within 1.3.", "film's_making": "The film is modelled by 7 cubic, periodic and stoichiometric cells of 162 atoms, with no surface and no hydrogen of their own. A learned potential cooled each from a melt, at 10 K/ps from 1,900 to 700 K, at no pressure. 5 more of this film's cells were dropped for beginning to crystallise. r²SCAN relaxed the cells to zero pressure, though a cube keeps a shear stress of about 1 GPa, and aged them: it put a vacancy (neutral, and +2) or a proton at each O, or a hydride beside each metal atom, relaxed, undid that and relaxed again, and kept any form that was over 0.04 eV lower with no O–O or metal–metal bond. A wider search can still find lower ones. A sputtered or ALD film isn't made so, and its structure may differ.", "known_errors": "Against PySCF's r²SCAN with all electrons in 11 small molecules, the gradients at In, Ga and Zn were on average 10 to 12% too small with the usual potentials, and 2 to 4% with semicore ones, which free the next s and p shells. With either they were about 4% too small at O, and 3% too large at H. In four cells of amorphous InGaZnO₄, semicore potentials raised In's by 10%, Ga's by 9% and Zn's by 4%. No value here is corrected for that. In five defects' cells with the usual potentials, a cutoff of 600 eV or four k-points moved an element's in r²SCAN by under 1% on average. No larger cell was tried, and no second code has repeated a film.", "lab_check": "Against seven measured couplings of Zn, Ga and O in crystalline oxides and hydroxides, r²SCAN's median miss was 20%, which misses our bar of 15%, LAK's 20% and HSE06's 18%. r²SCAN's were 20 to 26% too small at three Ga, 43% at the one Zn, and up to 17% too large at three O. With semicore potentials, which we tried afterwards, its median miss was 18%. We found none at In or H, or in a film.", "series": "Quadrupole couplings: added H atoms in amorphous In–Zn oxide (In:Zn = 1:1)", "cell": {"name": "cell 1, site 87", "atoms_with_no_defect": "In36 Zn36 O90", "side_Å": 12.82, "film's_density_g/cm³": 6.32}, "charge": "+1", "hydrogen_is": "a hydroxyl", "atoms_within_4_Å_of_the_defect_or_described_below,_by_their_numbers_in_this_cell,_xyz_in_Å": "H 162: 0.00 0.00 0.00; O 84: 0.45 -0.44 -0.74; O 109: -0.48 1.41 1.81; Zn 63: -1.17 -1.16 -1.82; Zn 56: -0.33 2.58 0.23; Zn 50: 1.30 0.89 -2.09; Zn 66: 2.29 -1.34 0.13; O 73: -1.26 1.99 -1.31; Zn 67: 1.11 0.39 2.44; O 87: -1.77 -1.26 1.68; Zn 69: -2.29 0.58 1.87; O 86: 2.71 0.09 1.42; O 80: -2.22 -2.44 -0.87; O 81: 1.59 3.04 0.03; O 88: 3.11 1.13 -1.31; O 126: 1.07 -1.44 3.11; O 150: -3.63 0.40 0.29; O 77: 0.00 -2.74 -2.45; Zn 51: 0.32 -3.60 -0.77; In 25: -0.65 -2.59 2.68; O 103: 0.52 -3.62 1.10; O 158: 1.07 -0.22 -3.68; O 111: 3.05 -1.82 -1.59; Zn 52: 1.72 -1.90 -2.99", "about_this_form": ["This form is a minimum in r²SCAN, but not in HSE06. Relaxing it in HSE06 in our DFT code led to another structure, with a move of 0.7 Å and a formation energy about 0.1 eV lower. All values here, HSE06's included, are at r²SCAN's structure.", "The film doesn't go back once this defect is undone, so its changes include a lasting rearrangement."], "nuclei": [{"nucleus": "²H of atom 162", "is": "a hydroxyl's H", "neighbours_(and_how_many_O_each_metal_has)": "nearest O at 0.971 and 2.34 Å; its O has Zn at 2.08 Å (4 O), Zn at 2.08 Å (4 O), Zn at 2.23 Å (4 O)", "C_Q_MHz": {"r²SCAN": 0.286, "LAK": 0.287, "HSE06": 0.288}, "η": {"r²SCAN": 0.03, "LAK": 0.03, "HSE06": 0.03}}, {"nucleus": "¹⁷O of atom 84", "is": "a hydroxyl's O", "neighbours_(and_how_many_O_each_metal_has)": "Zn at 2.08 Å (4 O), Zn at 2.08 Å (4 O), Zn at 2.23 Å (4 O); H at 0.971 Å", "from_the_defect_Å": 0.97, "in_the_perfect_film": "Zn at 1.93 Å (4 O), Zn at 1.94 Å (4 O), Zn at 1.97 Å (4 O)", "moved_from_there_Å": 0.21, "in_the_perfect_film_in_r²SCAN": {"C_Q_MHz": 4.51, "η": 0.56}, "C_Q_MHz": {"r²SCAN": -5.64, "LAK": -5.9, "HSE06": -5.73}, "η": {"r²SCAN": 0.39, "LAK": 0.35, "HSE06": 0.38}}, {"nucleus": "⁶⁷Zn of atom 63", "is": "the most changed metal within 4 Å", "neighbours": "O at 1.91, 1.97, 2.07 and 2.08 Å; nearest metal Zn at 2.89 Å", "from_the_defect_Å": 2.45, "in_the_perfect_film": "O at 1.93, 1.93, 2.02 and 2.10 Å; nearest metal Zn at 2.85 Å", "moved_from_there_Å": 0.32, "in_the_perfect_film_in_r²SCAN": {"C_Q_MHz": 24.8, "η": 0.81}, "C_Q_MHz": {"r²SCAN": 20.2, "LAK": 20.5, "HSE06": 20.5}, "η": {"r²SCAN": 0.47, "LAK": 0.47, "HSE06": 0.48}}], "other_atoms_within_4_Å": {"columns": "the atom (and its neighbours), its distance from the defect in Å, C_Q in MHz in the perfect film in r²SCAN, the same here in r²SCAN, LAK and HSE06, and η here in r²SCAN", "rows": ["O 109 (Zn4) 2.34 1.97 1.98 1.96 2.00 0.56", "Zn 56 (4 O) 2.62 15.4 -16.1 -16.3 -16.9 0.46", "Zn 50 (4 O) 2.62 27.1 23.5 24.0 23.5 0.38", "Zn 66 (4 O) 2.66 29.5 31.1 31.8 31.3 0.47", "O 73 (InZn2, was InZn3) 2.70 3.23 3.06 2.81 3.20 0.86", "Zn 67 (4 O) 2.71 22.4 20.8 21.2 21.3 0.60", "O 87 (In2Zn) 2.74 5.20 4.76 4.33 5.04 0.82", "Zn 69 (4 O) 3.01 11.3 10.8 11.1 10.9 0.87", "O 86 (InZn3) 3.06 1.64 1.83 1.80 1.81 0.48", "O 80 (In2Zn) 3.42 3.99 4.37 4.01 4.65 0.66", "O 81 (In3Zn) 3.43 1.80 -1.89 -1.73 -2.08 0.81", "O 88 (In3Zn) 3.56 3.19 3.42 3.24 3.58 0.47", "O 126 (In3Zn) 3.58 1.48 1.63 1.57 1.66 0.65", "O 150 (In3Zn) 3.67 3.98 3.24 2.96 3.46 0.67", "O 77 (Zn4) 3.68 -1.94 -1.15 -1.13 -1.20 0.72", "Zn 51 (4 O) 3.70 -33.8 -31.6 -31.9 -33.4 0.48", "In 25 (5 O) 3.78 -258 -251 -250 -268 0.19", "O 103 (In2Zn2) 3.82 -1.87 -1.95 -1.80 -2.05 0.81", "O 158 (Zn4) 3.84 0.94 0.93 0.85 0.97 0.51", "O 111 (In2Zn2) 3.89 -1.97 1.74 1.65 1.83 0.58", "Zn 52 (4 O) 3.94 15.9 14.0 14.3 14.3 0.82"]}, "run_times": ["r²SCAN ground state, with core levels and field gradients, in VASP, 2 runs (162 to 163 atoms): 546 to 769 s each on 16 vCPUs (AMD EPYC, Intel Xeon).", "LAK ground state, with core levels and field gradients, in VASP (163 atoms): 1,183 s on 16 vCPUs (AMD EPYC).", "HSE06 ground state, with core levels and field gradients, in VASP (163 atoms): 2,513 s on 16 vCPUs (AMD EPYC)."]}